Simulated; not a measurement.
{"formula": "Si5O(PO4)6", "space_group": "R-3", "property": "quasiparticle band gap", "method": {"name": "G₀W₀ from r²SCAN, without phonons or spin–orbit coupling", "program": "dft", "known_error": "In our tests on 11 crystals to which it gave over 7 eV, G₀W₀ from r²SCAN missed the measured band gap by 0.45 eV on average and by up to 0.9, and was too wide in all five oxides and too narrow in three of four fluorides."}, "notes": ["Excitons absorb light below this gap: by some tens of meV in a covalent semiconductor, by up to several tenths of an eV in an oxide, and by 1 to 4 eV where molecular ions or separate groups, such as NO₂⁻ or VO₄³⁻, hold them.", "The DFT code gives the quasiparticle levels, and our own scripts extrapolate them in plane waves and k-points and interpolate them onto a denser mesh of k-points.", "Coordinates of k are in the reciprocal axes of the conventional cell."], "caution": "Some of these results are doubtful; see the notes after them.", "structure": {"cell": {"a": 7.868, "c": 24.196}, "sites": [["Si", "3a", 0, 0, 0], ["Si", "6c", 0, 0, 0.1799], ["Si", "6c", 0, 0, 0.4342], ["P", "18f", 0.0191, 0.2856, 0.9075], ["O", "3b", 0, 0, 0.5], ["O", "18f", 0.0206, 0.8188, 0.4101], ["O", "18f", 0.0647, 0.2092, 0.9593], ["O", "18f", 0.0804, 0.8742, 0.7783], ["O", "18f", 0.0828, 0.87, 0.1374]], "relaxed_in": "r²SCAN", "starting_structure": "a calculated one from the Materials Project"}, "values": {"band_gap_eV": 9.77, "gap_type": "direct, or nearly so", "valence_top_at": "Γ", "conduction_bottom_at": "Γ", "least_direct_gap_eV": 9.77, "numerical_error_eV": 0.1, "quasiparticle_weight_at_valence_top": 0.83, "quasiparticle_weight_at_conduction_bottom": 0.88, "gap_between_the_same_states_in_r²SCAN_eV": 6.69, "gap_between_the_same_states_with_bare_exchange_eV": 16.8}, "ground_state": {"method": "r²SCAN", "program": "dft", "energy_above_hull_meV_per_atom": 0, "band_gap_eV": 6.69, "magnetic_order": "none"}, "notes_on_the_results": {"notes": ["Those differ slightly, which adds to the error of any difference between the runs, and can by itself fail a check.", "Other k-points, in another valley or along a flat band, lie so near an edge in energy that whether the gap is direct is too close to tell. Taken at face value, the valence band is 0.03 eV lower at a point near k = (0.28, 0, 0.16) than at Γ.", "On 16 k-points, with the screening and the empty bands cut off at 100 eV, G₀W₀'s gap is an unconverged 9.14 eV. Extrapolating the mesh, from 8 and 16 points, changes that by −0.02 eV. Extrapolating the basis, by runs with harder PAW files and cutoffs of up to 260 eV on a coarser mesh, and by a remainder that is fitted to higher cutoffs in small cells, changes it by +0.64 eV. The numerical error is about ±0.10 eV, mostly from the basis.", "Leaving out phonons usually makes so wide a gap wider than the real one, but G₀W₀ itself can fall short here, and the two errors then partly cancel: against measured gaps with the phonons' narrowing removed, G₀W₀ from r²SCAN was 0.3 eV too narrow in MgO and 0.9 in LiF."]}, "run_times": {"this_property": ["G₀W₀@r²SCAN quasiparticle energies with their ground state, 2 runs (36 atoms, 1,082 bands, 100 eV screening cutoff): 24 s (2×2×2 k-mesh) and 26 s (16 k-points) on 16 vCPUs (AMD EPYC).", "G₀W₀@r²SCAN quasiparticle energies with their ground state (36 atoms, 1 k-point, 1,082 bands, 100 eV screening cutoff): 15 s on 4 vCPUs (AMD EPYC).", "G₀W₀@r²SCAN quasiparticle energies with their ground state (36 atoms, 1 k-point, 1,156 bands, 105 eV screening cutoff): 5.3 min on 4 vCPUs (AMD EPYC).", "G₀W₀@r²SCAN quasiparticle energies with their ground state, 2 runs (36 atoms, 1 k-point): 2.6 min (2,181 bands, 165 eV screening cutoff) and 9.6 min (4,216 bands, 260 eV screening cutoff) on 16 vCPUs (AMD EPYC).", "r²SCAN single point with band energies (36 atoms, 25 k-points, bands at 2 k-points): 10 s on 4 vCPUs (AMD EPYC).", "Together these used 3.8 vCPU-hours."]}}